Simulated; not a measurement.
{"formula": "BaNi(SeO3)2", "space_group": "Pnma", "property": "orbital make-up of the electronic states", "method": {"name": "r²SCAN+U (U = 2.4 eV on Ni), with Löwdin's projections of the states", "program": "our DFT code", "known_error": "In our tests on eleven compounds of Cr to Ni, VASP's U, which acts on other orbitals than our DFT code's, gave the d states 1 to 9 points more of the valence edge, in one made the lowest empty state another band's, and moved the d states' centre up by up to 0.4 eV and the anion's p down by up to 0.6 in the five where those were compared, while another choice of orbitals often changes a share by 10 to 60% of itself."}, "notes": ["Our DFT code projects the states on free atoms' orbitals, made orthogonal by Löwdin's method, and our own script averages over energy, so counts and shares are approximate.", "A shell's centre is the mean energy of the middle 80% of its filled states, over all its element's atoms, and its marks are the means around their 10% and 90% points. Its count includes its share of the bonds, so a formally empty shell has one too.", "What a shell has below the lowest energy that is counted, as in the 2s bands of N, O and F, is left out, so its count can be short.", "Energies are from the valence-band top, and states are counted down to −12 eV, or −17 for Ba 5p. A shell may have gaps between its marks, so its centre is a mean and needn't be a level. Weight in a distant band can pull a mark far out, and the centre too.", "The U lowers the filled states of the shell that it acts on and raises the empty ones, so these figures depend on its size.", "The shares of the highest filled and the lowest empty state are means over any states that are degenerate with them. Those within 0.3 eV can differ, since a flatter band nearby can outweigh that state.", "The rest of the states lies in shells that aren't named, such as most elements' outer s, or in no orbital, as between the atoms. Most metals' empty p shells aren't projected on, so their neighbours' counts and shares take in part of that weight.", "The empty d shell of Ba is projected on for the shares, and not for the counts.", "The d shell of Ba is wide enough to take in part of the neighbours' states, so its weight in the filled states can be too high.", "These states are calculated without spin–orbit coupling, which would split Ba 5p and Se 4p.", "The remaining notes are on the crystal's structure and ground state.", "In our tests on oxides of divalent Mn or Ni, the gap in r²SCAN with a U was mostly too narrow, by up to 1.8 eV.", "r²SCAN+U can choose the wrong magnetic order, or give one to a crystal that really has none."], "values": {"filled_shells": {"Ba 5p": {"electrons_per_atom": 6.0, "centre_eV": -10.82, "lower_mark_eV": -11.3, "upper_mark_eV": -9.8}, "Ni 3d": {"electrons_per_atom": 8.2, "centre_eV": -2.34, "lower_mark_eV": -4.8, "upper_mark_eV": -0.7}, "Se 4p": {"electrons_per_atom": 2.2, "centre_eV": -4.95, "lower_mark_eV": -6.8, "upper_mark_eV": -1.2}, "O 2p": {"electrons_per_atom": 5.0, "centre_eV": -2.79, "lower_mark_eV": -6.4, "upper_mark_eV": -0.7}}, "shares_within_0.3_eV_of_the_valence_band_top_percent": {"O 2p": 69, "Ni 3d": 16, "Se 4p": 6, "Ba 5d": 2, "the rest": 8}, "shares_within_0.3_eV_of_the_conduction_band_bottom_percent": {"Ni 3d": 58, "Se 4p": 15, "O 2p": 14, "Ba 5d": 3, "the rest": 9}, "shares_of_the_highest_filled_state_percent": {"O 2p": 73, "Ni 3d": 15, "Se 4p": 4, "Ba 5d": 1, "the rest": 7}, "shares_of_the_lowest_empty_state_percent": {"Ni 3d": 71, "Se 4p": 10, "O 2p": 9, "Ba 5d": 2, "the rest": 7}}, "structure": {"cell": {"a": 14.99, "b": 5.458, "c": 7.231}, "sites": [["Ba", "4c", 0.1183, 0.25, 0.0754], ["Ni", "4c", 0.3757, 0.25, 0.2085], ["Se", "4c", 0.016, 0.25, 0.6259], ["Se", "4c", 0.23, 0.25, 0.531], ["O", "4c", 0.3423, 0.25, 0.4873], ["O", "4c", 0.4068, 0.25, 0.9287], ["O", "8d", 0.0259, 0.0103, 0.7781], ["O", "8d", 0.2242, 0.0085, 0.6796]], "relaxed_in": "r²SCAN+U (U = 2.4 eV on Ni)", "starting_structure": "a guess, made by putting other elements into another crystal's structure, and relaxing or resizing it with learned potentials"}, "ground_state": {"method": "r²SCAN+U", "program": "our DFT code", "energy_above_hull_meV_per_atom": 0, "magnetic_order": "antiferromagnetic"}, "notes_on_the_results": {"notes": ["The highest energy at which Ba 5p holds most of the states is −10.52 eV, with no empty range between that and the next filled states."]}, "run_times": {"this_property": ["Our DFT code, r²SCAN+U single point with density of states, 2 runs (40 atoms, 60 k-points, 320-point k-mesh for the density of states, spin-polarised): 12 to 27 min each on 16 vCPUs.", "Of these, the runs added for the analysis of the shells (methods run: r²SCAN+U) used 7.2 vCPU-hours.", "Of these, the runs added for the analysis of the band edges (methods run: r²SCAN+U) used 3.2 vCPU-hours.", "A calculation may also rest on runs that weren't added for it."]}}